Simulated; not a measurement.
{"material": "amorphous Zr₀.₉Be₀.₁O₁.₉ on GaN", "family": "amorphous insulators on GaN and silicon carbide", "design": {"channel": "GaN", "host": "Zr", "guest": "Be", "share": 0.1, "nitrogen": 0}, "what": "one cell of amorphous Zr₀.₉Be₀.₁O₁.₉", "formula": "Be4Zr32O68", "method": "Quenched from the melt with the learned potential PET-MAD, which also gave the vibrations, and relaxed with its cell in r²SCAN (our DFT code). The gap with vibrations is from one snapshot, so its difference from the gap at rest is noisy. A gap is at Γ. It passes over one filled level for every 20 anions, and up to as many empty ones that are spread over fewer than ten atoms. The optical permittivity is from r²SCAN in VASP.", "check_against_measurements": {"summary": "Barriers for holes were compared with 18 photoemission values from three groups, mostly of simple oxides on GaN. A change of insulator within one group's values was 0.63 eV off, against 1.03 eV for predicting no change, but among the metal oxides alone it was hardly better than predicting no change. Barriers for electrons failed the same check (1.6 eV off, no better than no change), and oxynitrides, the interface's own dipole and the other properties are unchecked.", "properties": {"barrier for holes": {"bar": "missed, with an error in a change of 0.63 eV, where 0.5 was allowed and predicting no change gives 1.03", "least_change_taken_as_resolved": "0.65 eV"}}, "failed": {"barrier for electrons": "an error in a change of 1.63 eV, against a bar of 0.50 and 1.60 for predicting no change"}}, "known_limit": "Against 12 measured cases on GaN and SiC, ten of this method's conduction edges were within about 0.8 eV, as often high as low. MgO's was about 3 eV too low, and that of an oxide of Al and Ti 1.5 eV too high. So a change in the barrier for electrons between insulators was no better than predicting none.", "caveats": ["By our own rule, a cell is partly crystallised if its cations' strongest Bragg peak is over half a perfect crystal's. Glassy ones have 0.15 to 0.4 of it, and some lie between.", "The hybrid's gaps of these glasses can miss those of real films by about 2 eV either way. Silica's is 9.9 eV against a measured 8.9 (Afanas'ev and Stesmans, 2000), and MgO's barriers on GaN are 2.3 eV for holes and 0.1 for electrons, against a measured 1.2 and 2.8 (Supardan and colleagues, 2019)."], "quench_ps": 13.8, "partly_crystallised": false, "density_g_cm3": 5.117, "optical_permittivity_zz": 4.378, "gap_ev": {"r2scan": 4.141, "hse06": 5.22, "dielectric_dependent_pbe0": 5.781, "dielectric_dependent_pbe0_with_vibrations": 5.63}, "cations": {"Be": {"anions_around": 3.75, "median_bond_angstrom": 1.578}, "Zr": {"anions_around": 6.469, "median_bond_angstrom": 2.133}}, "largest_force_left_ev_angstrom": 0.02, "structure_from_learned_potential": {"lattice_angstrom": [[10.942, 0.0, 0.0], [0.0, 10.942, 0.0], [0.0, 0.0, 10.942]], "sites_fractional": [["O", 0.2392, 0.5143, 0.5798], ["Zr", 0.0647, 0.4215, 0.214], ["Zr", 0.6201, 0.6672, 0.5839], ["Zr", 0.5292, 0.6816, 0.3036], ["O", 0.4684, 0.2856, 0.7015], ["O", 0.8784, 0.3945, 0.1043], ["O", 0.0164, 0.7983, 0.9475], ["Zr", 0.0883, 0.6147, 0.6464], ["Zr", 0.7838, 0.1763, 0.8123], ["Zr", 0.4351, 0.4874, 0.0667], ["O", 0.6299, 0.0207, 0.2845], ["O", 0.8376, 0.0986, 0.4041], ["Zr", 0.3011, 0.3584, 0.6831], ["Zr", 0.1433, 0.6561, 0.9507], ["O", 0.921, 0.5162, 0.2891], ["O", 0.4045, 0.0063, 0.6647], ["O", 0.423, 0.5276, 0.2461], ["O", 0.6336, 0.4924, 0.1092], ["Zr", 0.6566, 0.6474, 0.9859], ["O", 0.7385, 0.2417, 0.224], ["Zr", 0.8645, 0.8214, 0.8332], ["Be", 0.9175, 0.7849, 0.5594], ["O", 0.4581, 0.606, 0.457], ["O", 0.8216, 0.5988, 0.9269], ["O", 0.3153, 0.4602, 0.8278], ["Zr", 0.7539, 0.4354, 0.242], ["O", 0.7879, 0.3531, 0.417], ["Zr", 0.9998, 0.0506, 0.6331], ["O", 0.9156, 0.2103, 0.6681], ["Zr", 0.8445, 0.3744, 0.5902], ["O", 0.46, 0.7662, 0.6553], ["O", 0.3389, 0.6329, 0.9889], ["Zr", 0.7366, 0.9386, 0.4406], ["O", 0.9887, 0.4781, 0.5823], ["O", 0.6337, 0.2814, 0.9009], ["O", 0.8741, 0.9994, 0.7887], ["O", 0.3562, 0.3161, 0.4956], ["Zr", 0.0861, 0.9226, 0.0933], ["O", 0.9524, 0.7407, 0.6927], ["O", 0.5371, 0.7143, 0.1195], ["O", 0.1466, 0.0538, 0.9648], ["O", 0.92, 0.0095, 0.1321], ["Zr", 0.8963, 0.1971, 0.1022], ["O", 0.96, 0.2419, 0.2876], ["O", 0.9048, 0.9272, 0.5401], ["O", 0.3218, 0.9933, 0.1044], ["Be", 0.9736, 0.1297, 0.3749], ["O", 0.5448, 0.5209, 0.8997], ["O", 0.2113, 0.7809, 0.089], ["Be", 0.8172, 0.2302, 0.3489], ["O", 0.2181, 0.6903, 0.7782], ["O", 0.3686, 0.1638, 0.9177], ["Zr", 0.4, 0.8741, 0.5085], ["O", 0.0885, 0.2631, 0.1021], ["O", 0.7703, 0.8374, 0.2756], ["O", 0.2429, 0.7967, 0.4934], ["O", 0.7105, 0.5072, 0.6123], ["O", 0.5753, 0.8053, 0.447], ["O", 0.2109, 0.1998, 0.6888], ["Zr", 0.1569, 0.7728, 0.3278], ["O", 0.0774, 0.518, 0.0528], ["O", 0.6975, 0.5994, 0.3228], ["O", 0.6218, 0.0528, 0.8255], ["O", 0.4977, 0.5359, 0.675], ["O", 0.1281, 0.9608, 0.7156], ["Zr", 0.9234, 0.4457, 0.9213], ["Zr", 0.5318, 0.1634, 0.5632], ["Zr", 0.2619, 0.0473, 0.7978], ["Zr", 0.3973, 0.827, 0.0389], ["O", 0.5728, 0.2141, 0.4018], ["O", 0.515, 0.1805, 0.1586], ["Zr", 0.6082, 0.4035, 0.7525], ["Zr", 0.4327, 0.027, 0.2475], ["O", 0.5212, 0.7524, 0.8925], ["Zr", 0.7304, 0.9464, 0.1257], ["O", 0.293, 0.1622, 0.2513], ["Zr", 0.2413, 0.192, 0.4191], ["O", 0.1403, 0.9458, 0.2672], ["O", 0.3822, 0.0519, 0.4368], ["O", 0.8051, 0.3896, 0.7859], ["Zr", 0.5455, 0.1421, 0.9797], ["O", 0.0785, 0.1166, 0.4683], ["O", 0.1826, 0.3546, 0.345], ["Zr", 0.5402, 0.9014, 0.7677], ["O", 0.3265, 0.3537, 0.0743], ["O", 0.7883, 0.7436, 0.5016], ["O", 0.3997, 0.8367, 0.2928], ["O", 0.0476, 0.5365, 0.8177], ["O", 0.0004, 0.7604, 0.222], ["O", 0.743, 0.1062, 0.0207], ["Zr", 0.3954, 0.6285, 0.7964], ["O", 0.1861, 0.584, 0.3038], ["O", 0.6207, 0.9983, 0.5733], ["O", 0.9188, 0.2464, 0.9243], ["Zr", 0.312, 0.4917, 0.4046], ["Zr", 0.2518, 0.1828, 0.0692], ["Be", 0.6164, 0.1763, 0.2699], ["O", 0.018, 0.7176, 0.4647], ["O", 0.3704, 0.9088, 0.8733], ["O", 0.6842, 0.2472, 0.6507], ["O", 0.5459, 0.9567, 0.0684], ["O", 0.693, 0.7801, 0.7307], ["O", 0.7509, 0.8205, 0.9912], ["Zr", 0.8761, 0.6909, 0.336]]}, "structure_after_r2scan": {"lattice_angstrom": [[11.127, -0.192, 0.115], [-0.192, 10.822, 0.347], [0.115, 0.347, 10.912]], "sites_fractional": [["O", 0.229, 0.4973, 0.5767], ["Zr", 0.0637, 0.4208, 0.2151], ["Zr", 0.637, 0.6796, 0.6018], ["Zr", 0.5309, 0.668, 0.3044], ["O", 0.4692, 0.3007, 0.6882], ["O", 0.8798, 0.4004, 0.0978], ["O", 0.0185, 0.793, 0.9456], ["Zr", 0.0971, 0.6265, 0.6337], ["Zr", 0.7824, 0.179, 0.8238], ["Zr", 0.442, 0.4863, 0.0774], ["O", 0.6371, 0.0168, 0.2836], ["O", 0.8346, 0.1049, 0.4096], ["Zr", 0.296, 0.3522, 0.6862], ["Zr", 0.1521, 0.6585, 0.9456], ["O", 0.9203, 0.5212, 0.2835], ["O", 0.4153, 0.0475, 0.6757], ["O", 0.4405, 0.4994, 0.265], ["O", 0.6446, 0.4999, 0.106], ["Zr", 0.6568, 0.6545, 0.9758], ["O", 0.7399, 0.2456, 0.2283], ["Zr", 0.8733, 0.813, 0.8334], ["Be", 0.9213, 0.7959, 0.5593], ["O", 0.4077, 0.6326, 0.442], ["O", 0.8189, 0.6085, 0.9079], ["O", 0.3109, 0.4593, 0.8207], ["Zr", 0.758, 0.4388, 0.2383], ["O", 0.7772, 0.3535, 0.4212], ["Zr", 0.0023, 0.0586, 0.6475], ["O", 0.9126, 0.2172, 0.6678], ["Zr", 0.8428, 0.3811, 0.5901], ["O", 0.4599, 0.7753, 0.6549], ["O", 0.3376, 0.6251, 0.9937], ["Zr", 0.7383, 0.9417, 0.4438], ["O", 0.9819, 0.4968, 0.5754], ["O", 0.6201, 0.2707, 0.8982], ["O", 0.8793, 0.0002, 0.8003], ["O", 0.3474, 0.3039, 0.4966], ["Zr", 0.0696, 0.9129, 0.0883], ["O", 0.9614, 0.7433, 0.6897], ["O", 0.5278, 0.6961, 0.1183], ["O", 0.1522, 0.0494, 0.971], ["O", 0.9237, 0.0141, 0.1359], ["Zr", 0.8994, 0.2033, 0.1038], ["O", 0.954, 0.2584, 0.2932], ["O", 0.9029, 0.9384, 0.5531], ["O", 0.355, 0.0138, 0.0953], ["Be", 0.9694, 0.1435, 0.3843], ["O", 0.5407, 0.5184, 0.9031], ["O", 0.2162, 0.7911, 0.0726], ["Be", 0.8131, 0.2367, 0.353], ["O", 0.2313, 0.6956, 0.7727], ["O", 0.3573, 0.1839, 0.9103], ["Zr", 0.3889, 0.8244, 0.4888], ["O", 0.088, 0.2576, 0.1081], ["O", 0.782, 0.8442, 0.2808], ["O", 0.2215, 0.7605, 0.5017], ["O", 0.7137, 0.5129, 0.6142], ["O", 0.5803, 0.7899, 0.4451], ["O", 0.191, 0.1985, 0.6975], ["Zr", 0.1498, 0.7645, 0.3215], ["O", 0.0783, 0.5166, 0.0468], ["O", 0.6979, 0.5963, 0.326], ["O", 0.6299, 0.0465, 0.8352], ["O", 0.5065, 0.5494, 0.6748], ["O", 0.1302, 0.9601, 0.7227], ["Zr", 0.9229, 0.454, 0.9132], ["Zr", 0.5362, 0.1676, 0.5697], ["Zr", 0.2614, 0.0505, 0.8034], ["Zr", 0.402, 0.8269, 0.0454], ["O", 0.5456, 0.1879, 0.3895], ["O", 0.5275, 0.179, 0.1488], ["Zr", 0.6056, 0.4024, 0.7556], ["Zr", 0.44, 0.0279, 0.2564], ["O", 0.517, 0.7586, 0.8926], ["Zr", 0.7345, 0.9477, 0.1243], ["O", 0.3029, 0.1593, 0.2533], ["Zr", 0.2457, 0.1731, 0.4207], ["O", 0.1523, 0.9369, 0.2502], ["O", 0.3577, 0.0087, 0.4358], ["O", 0.8006, 0.3877, 0.7881], ["Zr", 0.5233, 0.1218, 0.9772], ["O", 0.0749, 0.1172, 0.4679], ["O", 0.1808, 0.3408, 0.34], ["Zr", 0.5383, 0.9153, 0.7579], ["O", 0.3242, 0.3574, 0.0807], ["O", 0.7932, 0.7512, 0.5068], ["O", 0.404, 0.8278, 0.2805], ["O", 0.0534, 0.545, 0.8121], ["O", 0.0006, 0.7562, 0.214], ["O", 0.75, 0.1121, 0.0218], ["Zr", 0.3989, 0.6262, 0.7993], ["O", 0.1811, 0.5764, 0.2931], ["O", 0.6229, 0.9947, 0.5788], ["O", 0.9256, 0.2548, 0.9238], ["Zr", 0.2991, 0.4774, 0.4004], ["Zr", 0.2504, 0.1839, 0.0727], ["Be", 0.619, 0.1729, 0.2633], ["O", 0.0097, 0.7308, 0.4559], ["O", 0.3885, 0.9319, 0.8805], ["O", 0.6822, 0.2481, 0.6542], ["O", 0.557, 0.944, 0.0743], ["O", 0.6967, 0.7775, 0.743], ["O", 0.7598, 0.8169, 0.9999], ["Zr", 0.8707, 0.6915, 0.339]]}, "run_times": ["r²SCAN and HSE06 on the channel's crystal in our DFT code (4 atoms): 11 s on 16 vCPUs (Intel Xeon).", "melt, quench and vibrations of the glass with PET-MAD, 6 runs (104 atoms): 882 to 2,017 s each on 4 vCPUs (AMD EPYC, Intel Xeon).", "r²SCAN relaxation of the glass in our DFT code, 6 runs (104 atoms): 118 to 495 s each on 16 vCPUs (AMD EPYC, Intel Xeon).", "levels of the glass in our DFT code, once with HSE06 and twice with dielectric-dependent PBE0, 6 runs (104 atoms): 211 to 685 s each on 16 vCPUs (AMD EPYC, Intel Xeon).", "melt and quench of the insulator on the channel with PET-MAD, 10 runs (284 atoms): 765 to 1,782 s each on 16 vCPUs (AMD EPYC, Intel Xeon).", "r²SCAN relaxation of the stack in our DFT code, 10 runs (374 atoms): 392 to 800 s each on 16 vCPUs (AMD EPYC, Intel Xeon)."]}